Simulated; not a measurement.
{"formula": "BeSiN2", "space_group": "Pna2_1", "property": "the elastic constants, and the bulk, shear and Young's moduli", "method": {"name": "small strains, starting from the crystal as relaxed in r²SCAN+D4", "program": "our DFT code", "run_in": "r²SCAN+D4", "as_run": ["Our DFT code strained the relaxed crystal, in r²SCAN+D4."], "in_general": "The cell is strained slightly along each independent direction, its atoms are relaxed, and the elastic constants are read from the stresses, in the ground state's own method and magnetic order. The moduli are Hill's means for a dense polycrystal at 0 K. They say how a perfect crystal gives at first, and nothing of when it yields or breaks. Our DFT code, VASP or ABINIT gives the forces and stresses, and our own scripts fit the constants to them. Outside our DFT code they also relax the atoms, and they correct VASP's stress for its cutoff."}, "notes": ["Our DFT code strained the relaxed crystal, in r²SCAN+D4."], "structure": {"cell": {"a": 4.957, "b": 5.724, "c": 4.659}, "sites": [["Be", "4a", 0.083, 0.1252, 0], ["Si", "4a", 0.0853, 0.625, -0.0004], ["N", "4a", 0.0843, 0.1277, 0.3791], ["N", "4a", 0.0794, 0.6225, 0.3744]], "relaxed_in": "r²SCAN+D4", "starting_structure": "a measured one from the Crystallography Open Database"}, "values": {"bulk_modulus_in_GPa": 240, "shear_modulus_in_GPa": 191, "Young's_modulus_in_GPa": 452}, "notes_on_the_results": {"notes": ["Elastic constants in GPa (atoms relaxed under strains of about 1%, x along a and y in the plane of a and b): C₁₁ = 535, C₁₂ = 127, C₁₃ = 80.2, C₂₂ = 498, C₂₃ = 78.9, C₃₃ = 552, C₄₄ = 170, C₅₅ = 162, C₆₆ = 198.", "A polycrystal, by Hill's mean: bulk modulus 240 GPa, shear modulus 191 GPa, Young's modulus 452 GPa, Poisson's ratio 0.19.", "A scan of these strained cells with the program dftd4 found no sharp step in D4."]}, "run_times": {"this_calculation": ["Our DFT code, r²SCAN+D4 relaxation in a fixed cell for the elastic constants, 7 runs (16 atoms, 150 k-points): from 6 s (2 steps) to 22 s (4 steps) on 16 vCPUs, summing to 89 s.", "dftd4, D4 dispersion coefficients under strain (16 atoms): 2 s on 4 vCPUs (AMD EPYC).", "Together these used 24 vCPU-minutes."]}}